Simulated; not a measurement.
{"formula": "Rb2Au2Se3", "space_group": "C2/c", "property": "Mössbauer parameters", "of": {"nucleus": "197Au"}, "method": {"name": "r²SCAN+rVV10", "program": "dft", "known_error": "Those of linear gold(I) were 11 to 38% too small, and those of square-planar gold(III) up to 1.9 mm/s off, most of all where the measured one is near zero."}, "notes": ["Spin–orbit coupling is left out, which can move the gradients at and beside Au. In our tests it moved some heavy elements' by next to nothing, and Bi's in Bi₂Se₃ by over half.", "The line was fitted to shifts from −1.47 to +2.45 mm/s, so one outside that range may be further off.", "The remaining notes are on the crystal's structure and ground state.", "The gap in r²SCAN+rVV10 is typically 20 to 30% too narrow, by our tests."], "values": {"sites": {"Au": {"isomer_shift_mm_per_s": null, "quadrupole_splitting_mm_per_s": -5.36, "Vzz_1e21_V_per_m2": -50.5, "asymmetry": 0.07, "Vzz_axis": "towards a neighbouring Se"}}}, "structure": {"cell": {"a": 9.517, "b": 12.894, "c": 6.999, "beta": 90.76}, "sites": [["Rb", "8f", 0.2363, 0.1099, 0.1365], ["Au", "8f", 0.0687, 0.2923, 0.459], ["Se", "4e", 0, 0.4332, 0.25], ["Se", "8f", 0.1149, 0.1477, 0.6721]], "relaxed_in": "r²SCAN+rVV10", "starting_structure": "a calculated one, made by putting other elements into a structure from the Materials Project or the Crystallography Open Database and relaxing it with the learned potential PET-OMat"}, "ground_state": {"method": "r²SCAN+rVV10", "program": "dft", "energy_above_hull_meV_per_atom": 33, "magnetic_order": "none"}, "notes_on_the_results": {"notes": ["The parameters are for atoms at rest. Velocities are for the γ ray of 77.3 keV. The splitting has the sign of eQVzz, for the ground level's tabulated quadrupole moment Q of +547 mb (Stone, IAEA, INDC(NDS)-0833, 2021).", "At Au the isomer shift comes out as +3.26 mm/s.", "By Löwdin's projections in the DFT code, Au's d orbitals hold 9.71 electrons, and dxy + dx²−y² − (dxz + dyz)/2 − dz² is +0.23, with z along the axis of Vzz. These counts move charge from anions to cations, so they compare only between sites with like neighbours, and to about 0.03 electron. A positive imbalance makes Vzz more positive, but uneven p orbitals, which aren't counted, often outweigh it.", "The isomer shift is against a source in Pt, from the density at the nucleus by a straight line that is fitted to the measured shifts of 12 sites. It misses those by nearly a fifth of their range, so the shift isn't given as a value."]}, "run_times": {"this_property": ["r²SCAN+rVV10 single point with electric field gradients (14 atoms, 90 k-points): 77 s on 4 vCPUs (Intel Xeon).", "r²SCAN+rVV10 single point (14 atoms, 90 k-points): 16 s on 16 vCPUs (Intel Xeon).", "Together these used 9.4 vCPU-minutes."]}}